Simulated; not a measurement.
{"series": "Hf(CH3O)(MeCp)(CH3)* → Hf(CH3O)(CH3)* + (MeCp)* (MeCp is methylcyclopentadienyl, C6H7), on the clean faces of conductors", "what_changes": "the face", "about": "These values are gathered from the members' own records, and the series may have further members that aren't given here. A pair of members is compared in the methods that have both. The methods disagree on it if two put it in opposite orders, each by more than any stated margin, and it's otherwise too close to tell if one is within that margin. Signs are counted likewise. A percentage is null where the mean size is within the margin. Agreement between methods doesn't show that they're right.", "quantities": [{"quantity": "the reaction's energy, in eV", "methods_and_checks": ["Plane-wave PAW DFT. rev-vdW-DF2 made the structures and vibrations, from starts that learned potentials proposed, and r²SCAN+rVV10, optB88-vdW and RPBE are single points on those structures. optB88-vdW is close kin to rev-vdW-DF2, so their agreement shows little, and RPBE has no dispersion, so it binds large fragments too weakly. A star marks what is adsorbed. Each fragment is alone in its cell on a clean face, where a film that grows is crowded and rough. Energies are electronic, with no zero-point energy unless they say so. Against 9 binding energies of H, O and small molecules on Ru, Rh and Ir, derived from measurements, the mean absolute error was 0.33 eV (29% of the mean size) in rev-vdW-DF2, 0.49 (43%) in r²SCAN+rVV10, 0.33 (29%) in optB88-vdW and 0.29 (25%) in RPBE. In rev-vdW-DF2, all of them were too strong. RPBE's error is mostly that of NH₃ and two alkanes, which it binds too weakly or not at all. In rev-vdW-DF2, 7 differences between them of over 0.2 eV (0.61 on average) were 25% off, and 100% had the right sign. So rev-vdW-DF2 missed our pass mark (0.2 eV and 25%, with differences under 50% off and 85% right in sign). Trends between faces are barely tested. No measured case had a halogen, a precursor or a large ligand, or was on Mo or a compound. In all 26 whole reactions that were checked against tabulated enthalpies (of metal halides, carbonyls and RuO₄), all four methods put the way from the gaseous precursor to the film too far uphill, by a mean 1.6 to 1.9 eV a molecule (47% to 57% of the mean size). Their spread doesn't show this error, and how it's shared among the steps is unknown."], "members": [{"member": "HfN(100)", "rev-vdW-DF2": 0.64, "r²SCAN+rVV10": 0.6, "optB88-vdW": 0.55, "RPBE": 0.8}, {"member": "HfSi(210)", "rev-vdW-DF2": 1.0, "r²SCAN+rVV10": 1.24, "optB88-vdW": 1.02, "RPBE": 0.99}], "agreement": {"margin": 0.05, "all methods but RPBE": {"on_each_member's_sign": {"agree": 2, "disagree": 0}, "on_each_pair's_order": {"agree": 1, "disagree": 0}}, "all methods": {"on_each_member's_sign": {"agree": 2, "disagree": 0}, "on_each_pair's_order": {"agree": 1, "disagree": 0}}, "r²SCAN+rVV10 against rev-vdW-DF2": {"on_each_member's_sign": {"agree": 2, "disagree": 0}, "on_each_pair's_order": {"agree": 1, "disagree": 0}, "mean_difference": 0.1, "mean_absolute_difference_as_percent_of_the_mean_size": 17.1, "mean_absolute_difference_in_changes_between_members_as_percent_of_their_mean_size": 77.8}, "optB88-vdW against rev-vdW-DF2": {"on_each_member's_sign": {"agree": 2, "disagree": 0}, "on_each_pair's_order": {"agree": 1, "disagree": 0}, "mean_difference": -0.035, "mean_absolute_difference_as_percent_of_the_mean_size": 6.7, "mean_absolute_difference_in_changes_between_members_as_percent_of_their_mean_size": 30.6}, "RPBE against rev-vdW-DF2": {"on_each_member's_sign": {"agree": 2, "disagree": 0}, "on_each_pair's_order": {"agree": 1, "disagree": 0}, "mean_difference": 0.075, "mean_absolute_difference_as_percent_of_the_mean_size": 10.4, "mean_absolute_difference_in_changes_between_members_as_percent_of_their_mean_size": 47.2}}}, {"quantity": "the barrier, as the rise from the reactants to the highest of them, the top and the products, in eV", "methods_and_checks": ["Plane-wave PAW DFT. rev-vdW-DF2 made the structures and vibrations, from starts that learned potentials proposed, and r²SCAN+rVV10, optB88-vdW and RPBE are single points on those structures. optB88-vdW is close kin to rev-vdW-DF2, so their agreement shows little, and RPBE has no dispersion, so it binds large fragments too weakly. A star marks what is adsorbed. Each fragment is alone in its cell on a clean face, where a film that grows is crowded and rough. Energies are electronic, with no zero-point energy unless they say so. Against 15 barriers of small molecules on Ru, Rh, Ir and NiAl, derived from measurements (three are those of functionals that match molecular beams, one of them RPBE), the mean absolute error was 0.41 eV (46% of the mean size) in rev-vdW-DF2, 0.50 (55%) in r²SCAN+rVV10, 0.35 (39%) in optB88-vdW and 0.16 (18%) in RPBE. On average rev-vdW-DF2 put the 7 from the gas 0.56 eV (77%) too low, the 5 splittings on the surface 0.29 eV (31%) too low and the 3 recombinations 0.28 eV (22%) too high. In rev-vdW-DF2, 29 differences between them of over 0.2 eV (0.87 on average) were 58% off, and 86% had the right sign. So rev-vdW-DF2 missed our pass mark (0.2 eV and 25%, with differences under 50% off and 85% right in sign). RPBE met it. Trends between faces are barely tested. No measured case had a halogen, a precursor or a large ligand, or was on Mo or a silicide. In all 26 whole reactions that were checked against tabulated enthalpies (of metal halides, carbonyls and RuO₄), all four methods put the way from the gaseous precursor to the film too far uphill, by a mean 1.6 to 1.9 eV a molecule (47% to 57% of the mean size). Their spread doesn't show this error, and how it's shared among the steps is unknown."], "members": [{"member": "HfN(100)", "rev-vdW-DF2": 1.49, "r²SCAN+rVV10": 1.46, "optB88-vdW": 1.38, "RPBE": 1.6}, {"member": "HfSi(210)", "rev-vdW-DF2": 1.85, "r²SCAN+rVV10": 2.13, "optB88-vdW": 1.83, "RPBE": 1.67}], "agreement": {"margin": 0.05, "all methods but RPBE": {"on_each_member's_sign": {"agree": 2, "disagree": 0}, "on_each_pair's_order": {"agree": 1, "disagree": 0}}, "all methods": {"on_each_member's_sign": {"agree": 2, "disagree": 0}, "on_each_pair's_order": {"agree": 1, "disagree": 0}}, "r²SCAN+rVV10 against rev-vdW-DF2": {"on_each_member's_sign": {"agree": 2, "disagree": 0}, "on_each_pair's_order": {"agree": 1, "disagree": 0}, "mean_difference": 0.125, "mean_absolute_difference_as_percent_of_the_mean_size": 9.3, "mean_absolute_difference_in_changes_between_members_as_percent_of_their_mean_size": 86.1}, "optB88-vdW against rev-vdW-DF2": {"on_each_member's_sign": {"agree": 2, "disagree": 0}, "on_each_pair's_order": {"agree": 1, "disagree": 0}, "mean_difference": -0.065, "mean_absolute_difference_as_percent_of_the_mean_size": 3.9, "mean_absolute_difference_in_changes_between_members_as_percent_of_their_mean_size": 25.0}, "RPBE against rev-vdW-DF2": {"on_each_member's_sign": {"agree": 2, "disagree": 0}, "on_each_pair's_order": {"agree": 1, "disagree": 0}, "mean_difference": -0.035, "mean_absolute_difference_as_percent_of_the_mean_size": 8.7, "mean_absolute_difference_in_changes_between_members_as_percent_of_their_mean_size": 80.6}}}]}